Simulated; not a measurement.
{"formula": "Sr2IrZn2", "space_group": "C2/m", "property": "orbital make-up of the electronic states", "method": {"name": "r²SCAN, with Löwdin's projections of the states", "program": "our DFT code", "known_error": "In our tests on 61 crystals, our DFT code and VASP agreed within 0.05 eV on a centre and 1 point on a share nine times in ten, but another choice of orbitals often changes a share by 10 to 60% of itself, and typically moves a centre by 0.1 eV, or by 0.3 for an early metal's d and 0.7 for a metal's p."}, "notes": ["Our DFT code projects the states on free atoms' orbitals, made orthogonal by Löwdin's method, and our own script averages over energy, so counts and shares are approximate.", "A shell's centre is the mean energy of the middle 80% of its filled states, over all its element's atoms, and its marks are the means around their 10% and 90% points. Its count includes its share of the bonds, so a formally empty shell has one too.", "In our tests against measurement (in arXiv:1505.05245 and arXiv:2007.11150), r²SCAN put the d states of Zn and Cd 1.6 to 3.2 eV too high.", "Energies are from the Fermi level, and states are counted down to −12 eV, or −17 for Zn 3d. A shell may have gaps between its marks, so its centre is a mean and needn't be a level. Weight in a distant band can pull a mark far out, and the centre too.", "Densities of states are of both spins, and are converged to about 5%, except beside narrow peaks and in dips. Those at the Fermi level are averaged over about 0.1 eV, so beside a steep edge they take in its tail.", "The empty d shell of Sr is projected on for the shares, and not for the counts.", "The d shell of Sr is wide enough to take in part of the neighbours' states, so its weight at the Fermi level can be too high.", "These states are calculated without spin–orbit coupling, which would split Ir 5d."], "caution": "Some of these results are doubtful; see the notes after them.", "values": {"filled_shells": {"Ir 5d": {"electrons_per_atom": 8.8, "centre_eV": -1.98, "lower_mark_eV": -3.3, "upper_mark_eV": -1.2}, "Zn 3d": {"electrons_per_atom": 10.0, "centre_eV": -7.36, "lower_mark_eV": -7.5, "upper_mark_eV": -7.2}}, "states_at_the_fermi_level_per_eV_per_atom": 0.46, "mean_states_per_eV_per_atom_in_ranges_from_the_fermi_level": {"−1.5 to 0 eV": 0.44, "−0.3 to 0 eV": 0.45, "0 to 0.3 eV": 0.57, "0 to 1.5 eV": 0.67}, "shares_at_the_fermi_level_percent": {"Sr 4d": 41, "Ir 5d": 16, "Zn 3d": 1, "the rest": 42}, "states_at_the_fermi_level_per_eV_per_atom_of_its_element": {"Sr 4d": 0.48, "Ir 5d": 0.37, "Zn 3d": 0.009}}, "structure": {"cell": {"a": 11.619, "b": 4.227, "c": 11.732, "beta": 114.59}, "sites": [["Sr", "4i", 0.0934, 0, 0.3822], ["Sr", "4i", 0.2969, 0, 0.8705], ["Ir", "4i", 0.4301, 0, 0.1884], ["Zn", "4i", 0.0349, 0, 0.9081], ["Zn", "4i", 0.3806, 0, 0.3718]], "relaxed_in": "r²SCAN", "starting_structure": "a calculated one from the Alexandria database"}, "ground_state": {"method": "r²SCAN", "program": "our DFT code", "energy_above_hull_meV_per_atom": 33, "magnetic_order": "none"}, "notes_on_the_results": {"notes": ["Within 1.5 eV of the Fermi level the density of states, per eV and atom and averaged over about 0.1 eV, is highest (0.78) at +1.30 eV. Within 1.5 eV of the Fermi level it is lowest (0.22) at −0.85 eV.", "The rest of the states lies in shells that aren't named, such as most elements' outer s, or in no orbital, as between the atoms. At the Fermi level it is so large that the named shells are a poor description. Most metals' empty p shells aren't projected on, so their neighbours' counts and shares take in part of that weight.", "The remaining notes are on the crystal's structure and ground state.", "Another structure of this formula, one from Alexandria in space group C2/m too but with its atoms arranged differently, lies 27 meV per atom below the crystal."]}, "run_times": {"this_property": ["Our DFT code, r²SCAN single point with density of states, 2 runs (10 atoms, 9×9×9 k-mesh, 17×17×17 k-mesh for the density of states): 3.7 to 3.8 min each on 16 vCPUs (Intel Xeon).", "Of these, the runs added for the analysis of the shells (methods run: r²SCAN) used 60 vCPU-minutes.", "Of these, the runs added for the analysis of the Fermi level (methods run: r²SCAN) used 59 vCPU-minutes.", "A calculation may also rest on runs that weren't added for it."]}}